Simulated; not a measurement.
{"property": "capture of carriers at a defect's level", "host": "wurtzite GaN", "formula": "GaN", "space_group": "P6_3mc", "defect": "an interstitial Ru", "symbol": "Ru_i", "level": "(+2/+1)", "series": ["Capture at the levels of Ru_i in wurtzite GaN", "Capture at the (+2/+1) level of Ru_i in wurtzite GaN, alone and with a neighbouring defect", "Capture at the (+2/+1) level of interstitials in wurtzite GaN", "Capture at the (+2/+1) level of interstitial Ru, in several hosts"], "method": "Every value is calculated by DFT, and not measured, in our plane-wave PAW DFT code. Each is under its method's name: the screened hybrid HSE06; DD-r²SCAN, which is r²SCAN with a share of 1/ε∞ = 0.184 of unscreened exact exchange; the middle-range hybrid HISS; or plain r²SCAN, whose gap is too narrow. The cell has 156 sites, on r²SCAN's lattice, with one mean-value k-point and smooth cutoffs centred on 480 eV (HSE06 and HISS) and 510 eV (DD-r²SCAN and r²SCAN). Each charge's start came from a search of many sites, shapes and spins in r²SCAN and HSE06. HSE06 relaxed those starts. To find two states that a downhill path joins, one charge's structure is then given the other charge and relaxed. Each method relaxed both states at those spins, and followed each along the line through the minima, with closed shells kept unpolarised. Lower electronic states were searched for at both minima's structures, and not at the other points. The points take a looser SCF tolerance than the default, which moved a test's energy by under 0.2 meV. Where the carrier leaves its orbital on the defect, the difference of the two curves is extended as a straight line. Levels have Kumagai and Oba's correction (Phys. Rev. B 89, 195205), and count from that method's own band edges. The ions beyond the cell are added, as a second vibration that a point charge displaces, to the relaxation energies, Huang–Rhys factors, light, barriers and cross-sections. Cross-sections follow Alkauskas, Yan and Van de Walle (Phys. Rev. B 90, 075202), on each method's anharmonic curves. All take HSE06's electron–phonon coupling with the bands within 26 meV of the edge, uncorrected for the cell's charge, and a point charge's Sommerfeld factor at HSE06's harmonic mean mass. That analysis is by our own code. There is no spin–orbit coupling, dispersion term, vibrational entropy or narrowing of the gap by vibrations.", "lab_check": {"result": "This kind missed most of the marks that were set before it was compared with measurements. Only its levels passed. The figures are HSE06's, mostly for Si, Ge and GaN, and no gate oxide or silicon nitride was checked.", "levels": "Passed in HSE06 and DD-r²SCAN, and missed in the other two. 55 of 57 were found, and missed by 0.13 eV on average (10% of the gap), and by up to 0.67. DD-r²SCAN's missed by 0.13, HISS's by 0.18 and r²SCAN's by 0.28. Differences within a host missed by 0.14 eV, which is 90% of their mean size, though those over 0.2 eV had the right sign in 93% of pairs. The only three in oxides (Ga₂O₃ and ZnO) were all about 0.4 eV too shallow (34 to 71% of their depth). HSE06's gaps of GaN and AlN are 8% too narrow, and the other hybrids' 5 to 16% too wide. Oxides' gaps may be further off.", "relaxation_energies": "Missed. 20 were too large by 0.17 eV on average (53% of the measured mean), as an offset and not a factor, and the other hybrids' were larger still. In GaN about 0.07 eV of that comes from how the measured ones are defined. Changes within a host were good to 28%, and those over 0.1 eV had the right sign in 96% of pairs. Ten phonon energies were 37% too low, largely as they leave out the ions beyond the cell.", "light": "Missed. All 16 energies were too low, by 0.45 eV on average (17%; DD-r²SCAN's missed by 12% and HISS's by 11%) and by up to 1.3 in ZnO, though changes over 0.2 eV within a host all had the right sign. Ten widths in GaN were within 11% on average, but their order was unreliable.", "cross_sections": "Missed badly. 30 of 44 got a value. The 16 that release under three times their relaxation energy were off by a median factor of 10, and by up to 10⁵. The other 14 were off by a median factor of about 6,000, and by up to 10¹⁰ or more, nearly all too low, as were all 7 at attractive centres.", "barriers": "Missed. The cross-sections' own had a value for only 11, which missed by 0.02 eV on average, or as much as their size. Of the 16 classical barriers on the curves, 8 were under 0.1 eV, and the rest were 0.12 to 2.3 eV. So a high barrier or a small cross-section here doesn't show that the real capture is slow."}, "known_error": "A random sample, of 69 levels of 25 defects, was repeated in HSE06 in a cell about twice as large, at one k-point. In gaps over 2 eV the levels moved by 0.3% of the gap on average, the relaxation energies by 1.5% of their mean and the barriers by 5% of theirs. In narrower gaps those were 1.3%, 7% and 27%, the last mostly in a few cases. Cross-sections typically moved under twofold, but at worst by over 10⁵ (in Ge). By the later, fuller set of those repeats, about one in nine distances between the minima, and one in seven Huang–Rhys factors, moved by 10% or more. Searching 26 crossings in all coordinates changed their barriers by about 20% of their mean, and lowered 5 by over 0.1 eV. In a small cell, VASP's HSE06 repeated 172 sums of the two relaxation energies to 0.3% of their mean in the wider gaps, and to 0.5% in the narrower. In one more it ended in another electronic state, and was 55% higher. A barrier that rests on an extended curve is rough. Searching 47 defects again, with three times the random moves, found a state that was over 0.1 eV lower at 5 of their 154 stable charges (3%), all in oxides.", "definitions": "Q is the mass-weighted distance along the straight line from the higher charge's minimum (x = 0) to the lower's (x = 1). A charge's relaxation energy is its energy at the other's structure above its own minimum. Its phonon energy is from the cell's curvature along Q about that minimum, and its Huang–Rhys factor counts the phonons in its relaxation. A barrier on the curves is the least classical energy at which the two states meet, with the carrier at its band's edge. Tunnelling or a crossing off the line can make a real activation energy far lower, and a repulsive centre's field adds to it. Marcus's is (released − λ)²/4λ, for the mean relaxation energy λ, where the two are within twofold. A capture is inverted if it releases more than the final charge's relaxation energy. Light's energies are vertical ones, between the level and that band's edge. They're given where they lie in the gap and both charges keep the carrier on the defect, and don't show that it glows. A width is at half height, for a Gaussian. It takes one vibration along the line for all those in the cell, and so is narrower than they would give wherever soft and stiff ones both take part. A cross-section is for direct capture by many phonons alone, into one final structure, and is the coefficient over √(3kT/m), with the density-of-states mass. It leaves out capture through excited or hydrogen-like states, other vibrations, Auger capture and light, so a real one can be far larger. The carrier is taken to be in its band, though many oxides trap holes by themselves. A host's atom between the sites, with an empty site beside it, has sometimes just swung aside by about 1 Å, with its bonds whole. A small v is a vacancy.", "notes_with_values_in_HSE06_unless_they_name_another_method": ["Some of these results are doubtful; see the notes after them."], "band_gap_eV": {"HSE06": 3.21, "DD-r²SCAN": 3.69, "HISS": 4.06, "r²SCAN": 2.36}, "level_above_valence_band_eV": {"HSE06": 2.62, "DD-r²SCAN": 2.77, "HISS": 2.97, "r²SCAN": 2.04}, "distance_between_the_minima_u½Å": {"HSE06": 2.63, "DD-r²SCAN": 2.59, "HISS": 2.47, "r²SCAN": 2.7}, "longest_move_of_an_atom_Å": {"HSE06": 0.2, "DD-r²SCAN": 0.2, "HISS": 0.19, "r²SCAN": 0.2}, "part_of_each_relaxation_energy_from_ions_beyond_the_cell_eV": 0.14, "states": [{"charge": 2, "net_spin_μB": 0, "structure_in_HSE06": "One Ru lies between the sites, with 6 N at 2.19 to 2.24 Å and 6 Ga at 2.29 to 2.73 Å. Only an atom's twelve nearest neighbours are counted, and others may be as near as the last.", "relaxation_energy_eV": {"HSE06": 0.96, "DD-r²SCAN": 0.97, "HISS": 1.0, "r²SCAN": 0.89}, "phonon_energy_meV": {"HSE06": 33, "DD-r²SCAN": 33, "HISS": 36, "r²SCAN": 31}, "Huang_Rhys_factor": {"HSE06": 26.0, "DD-r²SCAN": 26.0, "HISS": 26.0, "r²SCAN": 26.0}}, {"charge": 1, "net_spin_μB": 1, "structure_in_HSE06": "One Ru lies between the sites, with 6 N at 2.21 to 2.50 Å and 6 Ga at 2.27 to 2.69 Å. Only an atom's twelve nearest neighbours are counted, and others may be as near as the last.", "relaxation_is_a_rough_one_from_an_extended_curve_in": "HSE06 and r²SCAN", "relaxation_energy_eV": {"HSE06": 0.88, "DD-r²SCAN": 0.88, "HISS": 0.95, "r²SCAN": 0.79}, "phonon_energy_meV": {"HSE06": 30, "DD-r²SCAN": 31, "HISS": 34, "r²SCAN": 28}, "Huang_Rhys_factor": {"HSE06": 26.0, "DD-r²SCAN": 25.0, "HISS": 25.0, "r²SCAN": 25.0}}], "electron_capture": {"reaction": "Ru_i(+2) + e⁻ → Ru_i(+1)", "centre": "attractive", "energy_released_eV": {"HSE06": 0.6, "DD-r²SCAN": 0.92, "HISS": 1.09, "r²SCAN": 0.33}, "barrier_rests_on_an_extended_curve_in": "HSE06, DD-r²SCAN, HISS and r²SCAN", "barrier_on_the_curves_eV": {"HSE06": 0.03, "DD-r²SCAN": 0.0, "HISS": 0.01, "r²SCAN": 0.07}, "Marcus's_barrier_eV": {"HSE06": 0.03, "DD-r²SCAN": 0.0, "HISS": 0.0, "r²SCAN": 0.08}, "emitted_light_eV": {"HISS": 0.14}, "absorbed_light_that_frees_the_carrier_eV": {"HSE06": 1.55, "DD-r²SCAN": 1.89, "HISS": 2.09, "r²SCAN": 1.22}, "doubts_on_the_cross_section": "An attractive centre often captures much faster through its hydrogen-like states.", "direct_multiphonon_cross_section_at_300_K_cm²": {"HSE06": 1e-14, "DD-r²SCAN": 3.1e-14, "HISS": 2.3e-14, "r²SCAN": 1.6e-15}, "its_range_among_the_hybrids_in_decades": 0.5, "in_HSE06": {"coupling_eV_per_u½Å": 0.016, "coupling_taken_at": "Ru_i(+1)", "Sommerfeld_factor_at_300_K": 15.0, "coefficient_at_300_K_cm³_per_s": 2.7e-07, "cross_section_cm²": {"150 K": 1.9e-14, "450 K": 7.1e-15}, "its_activation_energy_near_300_K_eV": -0.02}}, "hole_capture": {"reaction": "Ru_i(+1) + h⁺ → Ru_i(+2)", "centre": "repulsive", "energy_released_eV": {"HSE06": 2.62, "DD-r²SCAN": 2.77, "HISS": 2.97, "r²SCAN": 2.04}, "Marcus's_barrier_eV": {"HSE06": 0.79, "DD-r²SCAN": 0.92, "HISS": 1.02, "r²SCAN": 0.42}, "emitted_light_eV": {"HSE06": 1.66, "DD-r²SCAN": 1.8, "HISS": 1.96, "r²SCAN": 1.14}, "its_width_at_0_K_eV": {"HSE06": 0.46, "DD-r²SCAN": 0.46, "HISS": 0.48, "r²SCAN": 0.44}, "absorbed_light_that_frees_the_carrier_eV": {"DD-r²SCAN": 3.65, "HISS": 3.91}, "direct_multiphonon_cross_section_at_300_K_cm²": {"HSE06": "under 1e-24", "DD-r²SCAN": "under 1e-24", "HISS": "under 1e-24", "r²SCAN": 2.3e-22}, "in_HSE06": {"coupling_eV_per_u½Å": 0.014, "coupling_taken_at": "Ru_i(+1)", "Sommerfeld_factor_at_300_K": 0.0056}}, "agreement_between_methods": {"the_level_lies": {"in the gap's upper half": "HSE06, DD-r²SCAN, HISS and r²SCAN"}, "the_lower_barrier_on_the_curves_is": {"the electron's": "HSE06, DD-r²SCAN, HISS and r²SCAN"}, "the_electron's_capture_is": {"not inverted": "HSE06 and r²SCAN", "inverted": "DD-r²SCAN and HISS"}, "the_hole's_capture_is": {"inverted": "HSE06, DD-r²SCAN, HISS and r²SCAN"}, "range_of_λ_among_the_hybrids_as_percent_of_its_mean": 6}, "atoms_in_HSE06": {"orbital_that_takes_the_carrier": "By Löwdin's projections at x = 0.5 and one k-point, which can make like atoms differ, it has 59% on Ru1 (mostly d), 11% on N6 (mostly p) and 8% on N2 (mostly p), and 2% on the half of the atoms that is furthest from the defect.", "bonds_and_near_distances_that_change_most_Å_from_+2_to_+1": ["N6–Ru1 2.239 → 2.499", "N2–Ru1 2.196 → 2.325", "N2–Ga7 1.995 → 1.900", "Ga4–Ru1 2.720 → 2.633", "Ga5–Ru1 2.721 → 2.638", "Ga6–N6 1.999 → 1.936"], "columns": "atom | place at x = 0, in Å from the defect's middle | move to x = 1, in Å | moments at x = 0 and 1, in μB | Bader charges likewise", "nearest_atoms": ["Ru1 | 0.00 0.00 0.00 | -0.02 -0.01 0.07 | 0.00 0.70 | 0.65 0.33", "N1 | 0.00 1.82 1.23 | 0.01 0.02 0.04 | 0.00 0.00 | -1.64 -1.65", "N2 | -1.58 -0.91 1.22 | -0.14 -0.08 0.09 | 0.00 0.07 | -1.64 -1.65", "N3 | 1.58 -0.91 1.23 | 0.03 0.00 0.04 | 0.00 0.00 | -1.64 -1.65", "N4 | 0.00 -1.81 -1.31 | -0.01 -0.01 0.00 | 0.00 0.00 | -1.61 -1.62", "N5 | -1.57 0.91 -1.31 | -0.01 0.00 0.00 | 0.00 0.00 | -1.61 -1.62", "N6 | 1.57 0.91 -1.31 | 0.14 0.08 -0.12 | 0.00 0.11 | -1.61 -1.63", "Ga1 | 0.00 2.14 -0.83 | 0.09 -0.07 -0.03 | 0.00 0.01 | 1.64 1.62", "Ga2 | 1.85 -1.07 -0.83 | -0.02 0.11 -0.03 | 0.00 0.01 | 1.64 1.62", "Ga3 | -1.85 -1.07 -0.83 | 0.00 0.00 0.08 | 0.00 0.00 | 1.64 1.62", "Ga4 | 0.00 -1.91 1.94 | -0.03 0.02 -0.02 | 0.00 0.00 | 1.69 1.67", "Ga5 | -1.66 0.95 1.94 | 0.00 -0.04 -0.02 | 0.00 0.00 | 1.69 1.68", "Ga6 | 1.59 0.92 -3.31 | 0.04 0.02 -0.06 | 0.00 0.01 | 1.69 1.69", "Ga7 | -3.21 -1.85 1.88 | -0.07 -0.04 0.05 | 0.00 0.02 | 1.70 1.69"]}, "curves_in_HSE06": {"columns": "x | Q in u½Å | the cell's energy in eV above its own minimum, of Ru_i(+2) | of Ru_i(+1). Brackets mark a point that the curve leaves out, as one charge's electrons are changing their state there or before it, and a dash one that wasn't obtained.", "points": ["-1.54 | -4.06 | 2.632 | (3.300)", "-1.17 | -3.08 | 1.425 | (2.100)", "-0.79 | -2.09 | 0.620 | (1.300)", "-0.40 | -1.06 | 0.152 | (0.834)", "0.00 | 0.00 | 0.000 | (0.671)", "0.25 | 0.66 | 0.054 | 0.412", "0.50 | 1.32 | 0.213 | 0.185", "0.75 | 1.97 | 0.468 | 0.046", "1.00 | 2.63 | 0.814 | 0.000", "1.43 | 3.77 | 1.616 | 0.143", "1.89 | 4.97 | 2.712 | 0.602", "2.35 | 6.19 | 4.070 | 1.400", "2.84 | 7.47 | 5.713 | 2.598"]}, "host_crystal": {"primitive_cell_Å": ["3.1839 0.0000 0.0000", "-1.5920 2.7574 0.0000", "0.0000 0.0000 5.1846"], "supercell_matrix": [[3, -1, 1], [-2, -3, 2], [1, -2, -2]], "nearest_image_Å": 12.6, "means_over_directions_in_r²SCAN": {"optical_permittivity": 5.43, "static_permittivity": 9.95, "mean_longitudinal_optical_phonon_meV": 91}, "masses_of_one_band_and_valley_in_HSE06": {"electron": {"density_of_states": 0.2, "harmonic_mean": 0.2}, "hole": {"density_of_states": 1.4, "harmonic_mean": 0.51}}}, "notes_on_the_results": {"notes_with_values_in_HSE06_unless_they_name_another_method": ["Ru_i(+1) is never the lowest charge (a negative U), by at least 0.06 eV: +2 and 0 are equal at 2.56 eV from the valence band's edge."]}, "run_times": ["HSE06 relaxation and search for lower electronic states in our DFT code, 3 runs (157 atoms): 20 to 30 s each on one H100.", "HSE06 in our DFT code: both charges' relaxations, the points of both curves, and the searches for lower electronic states (157 atoms): 214 s on one H100.", "HSE06 relaxation of the perfect supercell, and band edges in the primitive cell, in our DFT code (156 atoms): 19 s on one H200.", "HSE06 electron–phonon couplings with the band edges in our DFT code (157 atoms): 95 s on one H100.", "DD-r²SCAN in our DFT code: both charges' relaxations, the points of both curves, and the searches for lower electronic states (157 atoms): 257 s on one H100.", "DD-r²SCAN relaxation of the perfect supercell, and band edges in the primitive cell, in our DFT code (156 atoms): 17 s on one H200.", "HISS in our DFT code: both charges' relaxations, the points of both curves, and the searches for lower electronic states (157 atoms): 287 s on one H100.", "HISS relaxation of the perfect supercell, and band edges in the primitive cell, in our DFT code (156 atoms): 28 s on one H200.", "r²SCAN in our DFT code: both charges' relaxations, the points of both curves, and the searches for lower electronic states (157 atoms): 1,364 s on 32 vCPUs (AMD EPYC 9755).", "r²SCAN relaxation of the perfect supercell, and band edges in the primitive cell, in our DFT code (156 atoms): 12 s on one H200."]}